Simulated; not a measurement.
{"material": "amorphous Be₀.₈Ca₀.₂O₁ on 4H-SiC", "family": "amorphous insulators on GaN and silicon carbide", "design": {"channel": "4H-SiC", "host": "Be", "guest": "Ca", "share": 0.2, "nitrogen": 0}, "what": "one cell of amorphous Be₀.₈Ca₀.₂O₁", "formula": "Be56Ca14O70", "method": "Quenched from the melt with the learned potential PET-MAD, which also gave the vibrations, and relaxed with its cell in r²SCAN (our DFT code). The gap with vibrations is from one snapshot, so its difference from the gap at rest is noisy. A gap is at Γ. It passes over one filled level for every 20 anions, and up to as many empty ones that are spread over fewer than ten atoms. The optical permittivity is from r²SCAN in VASP.", "check_against_measurements": {"summary": "Barriers for holes were compared with 18 photoemission values from three groups, mostly of simple oxides on GaN. A change of insulator within one group's values was 0.63 eV off, against 1.03 eV for predicting no change, but among the metal oxides alone it was hardly better than predicting no change. Barriers for electrons failed the same check (1.6 eV off, no better than no change), and oxynitrides, the interface's own dipole and the other properties are unchecked.", "properties": {"barrier for holes": {"bar": "missed, with an error in a change of 0.63 eV, where 0.5 was allowed and predicting no change gives 1.03", "least_change_taken_as_resolved": "0.65 eV"}}, "failed": {"barrier for electrons": "an error in a change of 1.63 eV, against a bar of 0.50 and 1.60 for predicting no change"}}, "known_limit": "Against 12 measured cases on GaN and SiC, ten of this method's conduction edges were within about 0.8 eV, as often high as low. MgO's was about 3 eV too low, and that of an oxide of Al and Ti 1.5 eV too high. So a change in the barrier for electrons between insulators was no better than predicting none.", "caveats": ["By our own rule, a cell is partly crystallised if its cations' strongest Bragg peak is over half a perfect crystal's. Glassy ones have 0.15 to 0.4 of it, and some lie between.", "The hybrid's gaps of these glasses can miss those of real films by about 2 eV either way. Silica's is 9.9 eV against a measured 8.9 (Afanas'ev and Stesmans, 2000), and MgO's barriers on GaN are 2.3 eV for holes and 0.1 for electrons, against a measured 1.2 and 2.8 (Supardan and colleagues, 2019)."], "quench_ps": 15.0, "partly_crystallised": false, "density_g_cm3": 2.655, "optical_permittivity_zz": 2.826, "gap_ev": {"r2scan": 4.926, "hse06": 6.018, "dielectric_dependent_pbe0": 7.758, "dielectric_dependent_pbe0_with_vibrations": 7.274}, "cations": {"Be": {"anions_around": 3.625, "median_bond_angstrom": 1.615}, "Ca": {"anions_around": 6.5, "median_bond_angstrom": 2.402}}, "largest_force_left_ev_angstrom": 0.028, "structure_from_learned_potential": {"lattice_angstrom": [[11.151, 0.0, 0.0], [0.0, 11.151, 0.0], [0.0, 0.0, 11.151]], "sites_fractional": [["Be", 0.7787, 0.3226, 0.4744], ["O", 0.999, 0.2792, 0.7633], ["O", 0.911, 0.561, 0.2516], ["Be", 0.3681, 0.5548, 0.3583], ["O", 0.104, 0.722, 0.178], ["Be", 0.405, 0.5513, 0.8667], ["Be", 0.708, 0.1692, 0.5725], ["O", 0.8737, 0.2808, 0.1569], ["O", 0.3396, 0.8843, 0.2777], ["Be", 0.841, 0.1487, 0.1162], ["O", 0.0502, 0.2637, 0.5537], ["O", 0.5052, 0.6443, 0.9075], ["O", 0.5621, 0.8466, 0.2782], ["Be", 0.9473, 0.0298, 0.3242], ["O", 0.772, 0.2479, 0.8438], ["O", 0.4181, 0.1032, 0.6652], ["Be", 0.064, 0.7584, 0.0367], ["Be", 0.6321, 0.7584, 0.5876], ["Be", 0.4435, 0.7674, 0.2472], ["Be", 0.0327, 0.8002, 0.628], ["O", 0.718, 0.4532, 0.4687], ["O", 0.6424, 0.4133, 0.9573], ["Be", 0.4931, 0.9915, 0.9099], ["Be", 0.4044, 0.9982, 0.5681], ["O", 0.4628, 0.0141, 0.4428], ["O", 0.8895, 0.4392, 0.9085], ["O", 0.8961, 0.8607, 0.6441], ["O", 0.9639, 0.0735, 0.6358], ["Be", 0.6382, 0.6333, 0.9344], ["Be", 0.2774, 0.3479, 0.3077], ["O", 0.6976, 0.6364, 0.3214], ["Ca", 0.8856, 0.7432, 0.8525], ["Be", 0.6743, 0.569, 0.7145], ["Be", 0.0164, 0.0102, 0.979], ["Be", 0.1922, 0.9243, 0.5944], ["Be", 0.6356, 0.9672, 0.6974], ["O", 0.142, 0.3624, 0.3469], ["O", 0.2618, 0.5586, 0.4486], ["O", 0.9097, 0.7323, 0.4272], ["Be", 0.5125, 0.3863, 0.8884], ["Ca", 0.4268, 0.7922, 0.7644], ["O", 0.3301, 0.8801, 0.6002], ["Be", 0.7287, 0.295, 0.7149], ["O", 0.4035, 0.7137, 0.1197], ["O", 0.3032, 0.6309, 0.7973], ["Be", 0.6626, 0.2608, 0.943], ["Be", 0.3826, 0.1695, 0.1955], ["Be", 0.0277, 0.2776, 0.4082], ["O", 0.4715, 0.8642, 0.9515], ["O", 0.6803, 0.6531, 0.0611], ["Ca", 0.0684, 0.2546, 0.1072], ["O", 0.2516, 0.1126, 0.1388], ["O", 0.0527, 0.9257, 0.3072], ["Be", 0.1482, 0.4805, 0.4285], ["Ca", 0.2482, 0.5785, 0.1204], ["Be", 0.6074, 0.5033, 0.5299], ["Be", 0.55, 0.3805, 0.6763], ["O", 0.369, 0.4614, 0.9763], ["O", 0.9686, 0.6419, 0.0257], ["O", 0.8161, 0.2636, 0.6065], ["Ca", 0.6837, 0.0044, 0.3616], ["O", 0.1184, 0.893, 0.7184], ["Ca", 0.7788, 0.0417, 0.9046], ["Ca", 0.2234, 0.0575, 0.3439], ["Be", 0.7519, 0.7627, 0.0959], ["Ca", 0.332, 0.5067, 0.6334], ["Be", 0.8692, 0.9092, 0.1289], ["Be", 0.2544, 0.1135, 0.9961], ["O", 0.8501, 0.0319, 0.2128], ["O", 0.1047, 0.8358, 0.5108], ["O", 0.4607, 0.2467, 0.099], ["Be", 0.0191, 0.5192, 0.9458], ["Ca", 0.2838, 0.7685, 0.4342], ["Be", 0.9842, 0.9591, 0.722], ["Be", 0.7013, 0.5013, 0.3412], ["Be", 0.5249, 0.1539, 0.7517], ["O", 0.0228, 0.5263, 0.4499], ["Be", 0.8237, 0.8253, 0.4913], ["Be", 0.8577, 0.9926, 0.5816], ["O", 0.6014, 0.8383, 0.6896], ["O", 0.2665, 0.2492, 0.9383], ["O", 0.5197, 0.2465, 0.8761], ["Be", 0.9435, 0.4745, 0.354], ["O", 0.3472, 0.4614, 0.2576], ["O", 0.6933, 0.2032, 0.4347], ["O", 0.6866, 0.8088, 0.4722], ["O", 0.0699, 0.5949, 0.8373], ["O", 0.5877, 0.0339, 0.8134], ["O", 0.7805, 0.8733, 0.0199], ["Be", 0.2504, 0.3839, 0.9649], ["O", 0.0136, 0.8954, 0.0768], ["O", 0.3879, 0.0709, 0.9489], ["Be", 0.6163, 0.744, 0.3587], ["O", 0.0274, 0.137, 0.3806], ["Be", 0.8059, 0.3207, 0.2658], ["Be", 0.9797, 0.6395, 0.5048], ["O", 0.7309, 0.6123, 0.8329], ["Be", 0.0017, 0.8589, 0.4186], ["Be", 0.7481, 0.4634, 0.8582], ["O", 0.9648, 0.9403, 0.8592], ["O", 0.7256, 0.035, 0.6147], ["Be", 0.941, 0.2144, 0.6474], ["O", 0.6035, 0.2386, 0.6637], ["O", 0.0106, 0.6621, 0.6359], ["O", 0.4669, 0.4491, 0.774], ["O", 0.6939, 0.4046, 0.2432], ["Be", 0.1846, 0.6692, 0.8538], ["Be", 0.5645, 0.151, 0.1244], ["O", 0.144, 0.4546, 0.6609], ["Be", 0.965, 0.6627, 0.1678], ["O", 0.6849, 0.1629, 0.0526], ["O", 0.8942, 0.3438, 0.3775], ["O", 0.3434, 0.2303, 0.3209], ["O", 0.9408, 0.1214, 0.0134], ["Be", 0.8321, 0.6794, 0.3082], ["O", 0.8565, 0.7697, 0.198], ["O", 0.8786, 0.9534, 0.4425], ["O", 0.1884, 0.0609, 0.5542], ["Be", 0.0617, 0.8521, 0.199], ["Be", 0.4775, 0.7387, 0.0074], ["Ca", 0.3111, 0.9071, 0.0757], ["O", 0.6118, 0.6221, 0.6061], ["Be", 0.0736, 0.5623, 0.7056], ["O", 0.4986, 0.4196, 0.5479], ["O", 0.1634, 0.7819, 0.9358], ["Be", 0.1183, 0.9027, 0.8617], ["O", 0.1596, 0.0241, 0.9301], ["Ca", 0.5159, 0.4438, 0.1384], ["Ca", 0.4885, 0.2197, 0.4675], ["Ca", 0.8047, 0.4844, 0.0912], ["Be", 0.9002, 0.3101, 0.8547], ["Be", 0.4151, 0.2111, 0.9662], ["Be", 0.463, 0.9577, 0.3075], ["O", 0.4482, 0.6666, 0.3554], ["O", 0.4997, 0.0702, 0.2176], ["O", 0.6932, 0.4326, 0.7225], ["Ca", 0.2389, 0.1244, 0.7523], ["Be", 0.0654, 0.1203, 0.527], ["O", 0.1283, 0.4382, 0.0133], ["Be", 0.0711, 0.3444, 0.6639]]}, "structure_after_r2scan": {"lattice_angstrom": [[10.683, -0.076, -0.163], [-0.076, 11.173, 0.134], [-0.163, 0.134, 11.459]], "sites_fractional": [["Be", 0.7774, 0.3234, 0.4739], ["O", 0.0117, 0.2712, 0.7597], ["O", 0.92, 0.5571, 0.2535], ["Be", 0.3717, 0.5671, 0.3561], ["O", 0.1092, 0.7229, 0.1742], ["Be", 0.4077, 0.5624, 0.8672], ["Be", 0.7059, 0.1672, 0.5714], ["O", 0.875, 0.2768, 0.1621], ["O", 0.3357, 0.8853, 0.2706], ["Be", 0.8368, 0.1482, 0.1135], ["O", 0.066, 0.2588, 0.5557], ["O", 0.5058, 0.6527, 0.9214], ["O", 0.5654, 0.8593, 0.2866], ["Be", 0.9509, 0.0263, 0.325], ["O", 0.777, 0.238, 0.8413], ["O", 0.3951, 0.1238, 0.6615], ["Be", 0.0588, 0.7598, 0.0352], ["Be", 0.6394, 0.7481, 0.6013], ["Be", 0.4443, 0.7788, 0.2463], ["Be", 0.0319, 0.7948, 0.6271], ["O", 0.7149, 0.4552, 0.4675], ["O", 0.6499, 0.4053, 0.9578], ["Be", 0.4845, 0.9942, 0.9068], ["Be", 0.3645, 0.0198, 0.5657], ["O", 0.4303, 0.0231, 0.4381], ["O", 0.8983, 0.4293, 0.9051], ["O", 0.8947, 0.857, 0.6379], ["O", 0.972, 0.0684, 0.6331], ["Be", 0.6435, 0.6286, 0.944], ["Be", 0.2765, 0.3613, 0.3043], ["O", 0.6979, 0.6402, 0.3199], ["Ca", 0.8779, 0.7294, 0.8176], ["Be", 0.6253, 0.5486, 0.7366], ["Be", 0.0144, 0.008, 0.9782], ["Be", 0.1959, 0.9135, 0.6026], ["Be", 0.6408, 0.9607, 0.6962], ["O", 0.1407, 0.3739, 0.352], ["O", 0.2688, 0.569, 0.4486], ["O", 0.9103, 0.7312, 0.4272], ["Be", 0.5109, 0.3938, 0.8895], ["Ca", 0.4427, 0.7983, 0.7683], ["O", 0.3397, 0.8807, 0.612], ["Be", 0.7361, 0.2868, 0.7142], ["O", 0.408, 0.7201, 0.1238], ["O", 0.3042, 0.6403, 0.7961], ["Be", 0.6649, 0.2589, 0.9372], ["Be", 0.3794, 0.1786, 0.1887], ["Be", 0.0329, 0.2765, 0.4107], ["O", 0.4605, 0.8689, 0.9507], ["O", 0.6931, 0.64, 0.067], ["Ca", 0.0734, 0.2518, 0.1039], ["O", 0.2446, 0.1156, 0.1319], ["O", 0.0548, 0.9196, 0.3087], ["Be", 0.152, 0.489, 0.4318], ["Ca", 0.2467, 0.5852, 0.1154], ["Be", 0.6081, 0.5014, 0.5381], ["Be", 0.5587, 0.3661, 0.6755], ["O", 0.378, 0.4564, 0.9622], ["O", 0.969, 0.636, 0.0263], ["O", 0.8214, 0.2615, 0.6048], ["Ca", 0.6852, 0.0147, 0.3557], ["O", 0.1178, 0.8857, 0.722], ["Ca", 0.7696, 0.0322, 0.9083], ["Ca", 0.2272, 0.0575, 0.3349], ["Be", 0.7564, 0.7571, 0.1], ["Ca", 0.3446, 0.5244, 0.632], ["Be", 0.8632, 0.915, 0.1316], ["Be", 0.2515, 0.1154, 0.992], ["O", 0.8506, 0.0329, 0.214], ["O", 0.1099, 0.8278, 0.5165], ["O", 0.4606, 0.2535, 0.0917], ["Be", 0.021, 0.5179, 0.9442], ["Ca", 0.3024, 0.7843, 0.4413], ["Be", 0.9799, 0.9518, 0.7207], ["Be", 0.7004, 0.5045, 0.3411], ["Be", 0.5133, 0.1525, 0.7434], ["O", 0.0207, 0.5239, 0.46], ["Be", 0.8197, 0.8211, 0.4895], ["Be", 0.8579, 0.9892, 0.5756], ["O", 0.6385, 0.8257, 0.7087], ["O", 0.2582, 0.2504, 0.9327], ["O", 0.5137, 0.2534, 0.8644], ["Be", 0.9534, 0.47, 0.3553], ["O", 0.3503, 0.4755, 0.2574], ["O", 0.6872, 0.2053, 0.4373], ["O", 0.6783, 0.7978, 0.4829], ["O", 0.0676, 0.5959, 0.8369], ["O", 0.5722, 0.0265, 0.8005], ["O", 0.7619, 0.8782, 0.0365], ["Be", 0.2503, 0.3843, 0.9593], ["O", 0.0127, 0.8979, 0.0766], ["O", 0.3906, 0.0775, 0.9554], ["Be", 0.6076, 0.741, 0.365], ["O", 0.0322, 0.1354, 0.384], ["Be", 0.8075, 0.3195, 0.2675], ["Be", 0.9746, 0.6352, 0.5094], ["O", 0.7201, 0.5985, 0.8373], ["Be", 0.0058, 0.8533, 0.4199], ["Be", 0.7537, 0.4574, 0.8562], ["O", 0.9551, 0.9338, 0.8557], ["O", 0.7233, 0.032, 0.6093], ["Be", 0.9493, 0.2082, 0.6449], ["O", 0.6051, 0.2294, 0.6618], ["O", 0.001, 0.657, 0.6397], ["O", 0.4913, 0.4781, 0.7774], ["O", 0.6961, 0.4079, 0.2448], ["Be", 0.184, 0.6766, 0.853], ["Be", 0.5624, 0.1533, 0.1202], ["O", 0.1521, 0.4578, 0.6676], ["Be", 0.9712, 0.6561, 0.1665], ["O", 0.6838, 0.1597, 0.0467], ["O", 0.8954, 0.3402, 0.3803], ["O", 0.3378, 0.2411, 0.3059], ["O", 0.9392, 0.1199, 0.0123], ["Be", 0.8377, 0.6781, 0.3073], ["O", 0.8697, 0.7684, 0.1994], ["O", 0.8776, 0.9515, 0.4413], ["O", 0.1998, 0.0476, 0.5486], ["Be", 0.0479, 0.8446, 0.2016], ["Be", 0.4755, 0.7476, 0.0114], ["Ca", 0.2999, 0.9086, 0.0752], ["O", 0.5938, 0.6165, 0.6159], ["Be", 0.0749, 0.5602, 0.71], ["O", 0.4956, 0.4114, 0.5576], ["O", 0.1613, 0.7819, 0.9378], ["Be", 0.1149, 0.9, 0.8618], ["O", 0.1567, 0.0228, 0.925], ["Ca", 0.5217, 0.4511, 0.1332], ["Ca", 0.4774, 0.225, 0.4657], ["Ca", 0.817, 0.473, 0.0885], ["Be", 0.9107, 0.3012, 0.8516], ["Be", 0.4138, 0.2171, 0.9604], ["Be", 0.4575, 0.9651, 0.3064], ["O", 0.4577, 0.6779, 0.3573], ["O", 0.4991, 0.0797, 0.2203], ["O", 0.6981, 0.4227, 0.7217], ["Ca", 0.2135, 0.1383, 0.7531], ["Be", 0.075, 0.1147, 0.5236], ["O", 0.1321, 0.4388, 0.0145], ["Be", 0.0791, 0.3454, 0.6601]]}, "run_times": ["r²SCAN and HSE06 on the channel's crystal in our DFT code (8 atoms): 8 s on 16 vCPUs (Intel Xeon).", "melt, quench and vibrations of the glass with PET-MAD, 6 runs (140 atoms): 3,259 to 3,613 s each on 4 vCPUs (AMD EPYC).", "r²SCAN relaxation of the glass in our DFT code, 6 runs (140 atoms): 120 to 426 s each on 16 vCPUs (AMD EPYC, Intel Xeon).", "levels of the glass in our DFT code, once with HSE06 and twice with dielectric-dependent PBE0, 6 runs (140 atoms): 151 to 317 s each on 16 vCPUs (AMD EPYC, Intel Xeon).", "melt and quench of the insulator on the channel with PET-MAD, 10 runs (310 atoms): 1,096 to 2,112 s each on 16 vCPUs (AMD EPYC, Intel Xeon).", "r²SCAN relaxation of the stack in our DFT code, 10 runs (406 atoms): 136 to 424 s each on 16 vCPUs (AMD EPYC, Intel Xeon)."]}